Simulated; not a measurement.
{"subject": "Diffusion of one Cl adatom on bare α-quartz SiO₂(0001), closed by siloxane bridges", "series": ["Adatoms on bare α-quartz SiO₂(0001), closed by siloxane bridges, in which the adatom changes", "Cl adatoms on bare faces of compounds and semiconductors, in which the substrate changes"], "substrate": "The cell has H₁₄O₇₇Si₃₅ and one adatom, in 12.88 × 12.88 Å at 120°, and is 23.4 Å high. The slab was cut from the bulk crystal, with five planes of Si. Its lowest layers are held at the bulk's places, and their cut bonds are capped with OH. Its top was annealed with the learned potential PET-MAD-S 1.6, and r²SCAN+rVV10 then chose among several forms. Its lattice constants are r²SCAN+rVV10's. Its highest filled level lies at its back. The clean slab was relaxed in each semilocal method, also from one random shake, which found nothing lower by over 0.02 eV.", "method": {"r²SCAN+rVV10": "Plane-wave PAW in the DFT code, with a cutoff of 570 eV (the middle of a smooth one), 2 × 2 k-points centred on Γ, Gaussian smearing of 0.01 eV extrapolated to zero, and a dipole correction. Spin is collinear, with a free moment. Each site and saddle is converged to 0.03 eV/Å on DFT's own forces, and each saddle's DFT curvature along its path is negative or nearly zero, unless a doubt says otherwise. Forces had an SCF tolerance of 1e-6 eV an atom, which is looser than the default. Each energy had the default, and the program's search for lower electronic states.", "rev-vdW-DF2": "Converged in the same way in the same cell, with a cutoff of 510 eV. Its points began at r²SCAN+rVV10's, and it had no search of its own for other sites or paths.", "PBEsol": "Converged in the same way in the same cell, with a cutoff of 510 eV. r²SCAN+rVV10's points didn't give its barriers, so it had a search of its own, from those paths.", "HSE06+D3(BJ)": "Single points on r²SCAN+rVV10's structures, at 510 eV, with the search for lower electronic states. D3 has its published weights, under which its coefficients can jump along a path, so the barriers are HSE06's without it. Only each route's highest saddle was repeated.", "search": "The learned potential PET-MAD-S v1.6.0, corrected to this case's 213 r²SCAN+rVV10 points, proposed the structures. From 18 unlike places it found 12 sites and traced 17 paths between sites. Exchange with the surface's atoms isn't covered. Every energy here is DFT's, but which sites a saddle joins, and the stability of each point in other directions, rest on that corrected potential. Routes that stop at a minimum beneath the surface weren't sought.", "left_out": "The energies have no zero-point or thermal part, and no spin–orbit coupling. The cell is neutral, and the surface has no defects but those named."}, "known_errors": ["Against 87 measured barriers on flat faces, mostly of metals, r²SCAN+rVV10's median error is 26% (0.08 eV), more often too high than too low, which misses our mark of 20%. Between cases that share an adatom or a substrate and differ by over 0.1 eV, it has the right order in 169 of 186 pairs, with a mean error of 47% of the mean difference. The measurements have errors too, and those of different laboratories sometimes differ severalfold. Only 9 of them aren't on metals (Ge(001), Si(001), TiO2(110), graphene), and there the median error is 31% (0.09 eV), or 26% in PBEsol.", "Against 26 measured adsorption energies of metal atoms, nearly all on metals, r²SCAN+rVV10's median error is 26% (0.53 eV; always guessing the measured median gives 15%), and it binds too strongly in 21. That misses our mark of 10%.", "A harder search from other starts, begun on another potential, was made for 19 random cases of this sort (4 slower ones, on the less symmetric faces above all, had not ended, and may do worse). It changed 1 of 18 barriers by over 0.03 eV (+0.12 eV), and 3 more had a value in only one of the searches. Rearranged structures are only met by chance, and it met one over 0.1 eV below the usual search's lowest in 4 of those cases. In one its lowest site was 0.1 eV (3%) lower.", "Thicker or wider slabs of this sort weren't tried with an adatom."], "meanings": "An adsorption energy is from the clean slab and the free atom, and is negative where the atom binds. A barrier for hopping is the highest saddle on the lowest route that was found from the adatom's lowest site to a copy of it, less that site's energy. A structure counts as rearranged, and not as a site, if an atom of the slab has left its place, or if the adatom lies over 2 Å below where it would touch the slab from above (by covalent radii).", "doubts": ["Some of these results are doubtful; see the notes after them."], "energies_eV": {"barrier for hopping, in the easiest direction": {"r²SCAN+rVV10": 0.068, "rev-vdW-DF2": 0.092, "PBEsol": 0.119, "HSE06": 0.029}, "barrier for hopping, in any other direction": {"r²SCAN+rVV10": 0.076, "rev-vdW-DF2": 0.096, "PBEsol": 0.119, "HSE06": 0.032}, "adsorption energy": {"r²SCAN+rVV10": -0.216, "rev-vdW-DF2": -0.239, "PBEsol": -0.18, "HSE06+D3(BJ)": -0.186}}, "agreement_between_methods": ["The barrier for hopping spans 0.090 eV among these 4 methods, or 117% of their mean size.", "The adsorption energy spans 0.059 eV among these 4 methods, or 29% of their mean size.", "They agree on the sign of each energy that more than one of them gives."], "rates_per_second": {"about": "At 25, 100, 250 and 400 °C, for crossing one copy of that saddle from the site that its barrier counts from, by transition-state theory with no tunnelling or recrossing. The prefactors haven't been checked against measurements, and an error of 0.1 eV in a barrier changes a rate 49-fold at 25 °C and 5.6-fold at 400 °C.", "hopping, in the easiest direction": {"prefactor": "6.2e12, 7.8e12, 1.1e13, 1.4e13 (assumed to be kT/h, so these rates may be tenfold off or more)", "note": "The barrier is under 3 kT from 25 °C in r²SCAN+rVV10 and HSE06, and from 100 °C in rev-vdW-DF2, and from 250 °C in PBEsol. The motion is then no longer by separate hops, and the rate is only a scale.", "r²SCAN+rVV10": "4.4e11, 9.4e11, 2.4e12, 4.3e12", "rev-vdW-DF2": "1.7e11, 4.4e11, 1.4e12, 2.9e12", "PBEsol": "6.0e10, 1.9e11, 7.8e11, 1.8e12", "HSE06": "2.0e12, 3.2e12, 5.7e12, 8.5e12", "fastest_over_slowest": "33, 16, 7.4, 4.7"}, "hopping, in any other direction": {"prefactor": "6.2e12, 7.8e12, 1.1e13, 1.4e13 (assumed to be kT/h, so these rates may be tenfold off or more)", "note": "The barrier is under 3 kT from 25 °C in r²SCAN+rVV10 and HSE06, and from 100 °C in rev-vdW-DF2, and from 250 °C in PBEsol. The motion is then no longer by separate hops, and the rate is only a scale.", "r²SCAN+rVV10": "3.2e11, 7.3e11, 2.0e12, 3.8e12", "rev-vdW-DF2": "1.5e11, 3.9e11, 1.3e12, 2.7e12", "PBEsol": "6.0e10, 1.9e11, 7.8e11, 1.8e12", "HSE06": "1.8e12, 2.9e12, 5.4e12, 8.1e12", "fastest_over_slowest": "30, 15, 6.9, 4.5"}}, "routes_in_r²SCAN+rVV10": {"barrier for hopping, in the easiest direction": "On the corrected potential the route has 3 moves, of 2.1, 2.3 and 1.1 Å, and advances by (-0.9, 4.8) Å.", "barrier for hopping, in any other direction": "On the corrected potential the route has 3 moves, of 2.3, 3.2 and 2.1 Å, and advances by (-3.7, -3.2) Å."}, "sites_and_saddles_in_r²SCAN+rVV10": {"lowest site": {"nearest_neighbours_A": "1 O at 2.62, 1 Si at 3.64, 1 O at 3.66, 1 Si at 3.67", "height_over_the_clean_slab's_outermost_atom_A": 2.48, "most_displaced_atom_of_the_slab": "O, by 0.03 Å", "adatom's_Bader_charge_e": -0.05, "adatom's_Hirshfeld_moment_muB": 0.9, "cell's_moment_muB": 1.0, "highest_filled_and_lowest_empty_level_at_the_sampled_k_points_from_the_vacuum_eV": {"r²SCAN+rVV10": [-8.07, -6.56], "HSE06+D3(BJ)": [-8.82, -6.06]}, "atoms_around_the_adatom_A": "Cl 0.00 0.00 0.00; O 0.11 -0.74 -2.51; Si 1.58 -1.03 -3.12; O 1.17 2.33 -2.56; Si -1.17 -1.52 -3.13; O -2.51 -0.86 -2.56; O 2.60 0.13 -2.71; O -2.00 1.72 -2.70; O 2.09 -2.45 -2.56"}, "saddle of the hop in the easiest direction": {"energy_over_the_lowest_site_eV": 0.068, "nearest_neighbours_A": "1 O at 3.10, 1 O at 3.26, 1 O at 3.27, 1 Si at 3.70, 1 Si at 3.77", "height_over_the_clean_slab's_outermost_atom_A": 2.64, "most_displaced_atom_of_the_slab": "O, by 0.01 Å", "adatom's_Bader_charge_e": -0.02, "adatom's_Hirshfeld_moment_muB": 0.95, "cell's_moment_muB": 1.0, "highest_filled_and_lowest_empty_level_at_the_sampled_k_points_from_the_vacuum_eV": {"r²SCAN+rVV10": [-8.23, -6.96], "HSE06+D3(BJ)": [-8.99, -6.43]}, "adatom's_rough_share_of_the_motion_along_the_path": 0.98, "atoms_around_the_adatom_A": "Cl 0.00 0.00 0.00; O -0.18 1.63 -2.64; O -1.37 -0.67 -2.88; O 1.80 -0.06 -2.72; Si -1.45 0.88 -3.28; Si 1.28 1.36 -3.27; O 0.74 -3.14 -2.63; O -2.80 1.53 -2.72"}, "saddle of the hop in another direction": {"energy_over_the_lowest_site_eV": 0.076, "nearest_neighbours_A": "1 O at 3.11, 1 O at 3.14, 1 O at 3.56, 1 Si at 3.63, 1 Si at 3.82", "height_over_the_clean_slab's_outermost_atom_A": 2.72, "most_displaced_atom_of_the_slab": "Si, by 0.01 Å", "adatom's_Bader_charge_e": -0.02, "adatom's_Hirshfeld_moment_muB": 0.95, "cell's_moment_muB": 1.0, "highest_filled_and_lowest_empty_level_at_the_sampled_k_points_from_the_vacuum_eV": {"r²SCAN+rVV10": [-8.24, -6.98], "HSE06+D3(BJ)": [-9.0, -6.46]}, "adatom's_rough_share_of_the_motion_along_the_path": 0.98, "atoms_around_the_adatom_A": "Cl 0.00 0.00 0.00; O -1.16 -0.69 -2.80; O 1.45 -0.59 -2.72; O -0.65 1.88 -2.95; Si 0.19 -1.35 -3.37; Si -1.69 0.73 -3.35; O 0.27 -2.90 -2.95"}, "other site 1": {"energy_over_the_lowest_site_eV": 0.008, "nearest_neighbours_A": "1 O at 2.65, 1 Si at 3.48, 1 Si at 3.52", "height_over_the_clean_slab's_outermost_atom_A": 2.37, "most_displaced_atom_of_the_slab": "O, by 0.02 Å", "adatom's_Bader_charge_e": -0.05, "adatom's_Hirshfeld_moment_muB": 0.9, "cell's_moment_muB": 1.0, "highest_filled_and_lowest_empty_level_at_the_sampled_k_points_from_the_vacuum_eV": {"r²SCAN+rVV10": [-8.14, -6.68]}, "atoms_around_the_adatom_A": "Cl 0.00 0.00 0.00; O -0.40 0.18 -2.62; Si -1.45 -0.98 -3.00; Si -0.49 1.75 -3.02; O 0.78 2.50 -2.38; O -0.92 -2.39 -2.46; O 1.70 -2.28 -2.37; O 2.76 0.80 -2.45; O -2.90 -0.69 -2.37; O -1.84 2.39 -2.45"}, "other site 2": {"energy_over_the_lowest_site_eV": 0.009, "nearest_neighbours_A": "1 O at 2.61, 1 Si at 3.48, 1 Si at 3.52", "height_over_the_clean_slab's_outermost_atom_A": 2.56, "most_displaced_atom_of_the_slab": "O, by 0.02 Å", "adatom's_Bader_charge_e": -0.06, "adatom's_Hirshfeld_moment_muB": 0.89, "cell's_moment_muB": 1.0, "highest_filled_and_lowest_empty_level_at_the_sampled_k_points_from_the_vacuum_eV": {"r²SCAN+rVV10": [-8.09, -6.59]}, "atoms_around_the_adatom_A": "Cl 0.00 0.00 0.00; O -0.01 0.41 -2.58; Si -1.29 -0.36 -3.21; Si 1.45 0.13 -3.20; O 1.97 -1.29 -2.65; O -1.20 -1.91 -2.80; O -2.63 0.30 -2.65; O 2.48 1.28 -2.79"}}, "in_the_other_searches": {"PBEsol": {"lowest site": {"nearest_neighbours_A": "1 O at 2.49, 1 Si at 3.42, 1 Si at 3.43", "size_of_the_adatom's_moment_muB": 0.83}, "saddle of the easiest hop": {"nearest_neighbours_A": "1 O at 3.04, 1 O at 3.09, 1 O at 3.52, 1 Si at 3.59, 1 Si at 3.87", "size_of_the_adatom's_moment_muB": 0.93}}}, "clean_surface": {"band_edges_on_a_Γ_centred_3x3_mesh_from_the_vacuum_eV": {"r²SCAN+rVV10": [-8.75, -2.25], "HSE06+D3(BJ)": [-9.68, -1.99]}, "the_same_at_the_k_points_of_the_adatom's_runs,_which_can_miss_the_edges": {"r²SCAN+rVV10": [-8.75, -2.25], "HSE06+D3(BJ)": [-9.68, -1.99]}}, "free_atom": {"moment_muB": {"r²SCAN+rVV10": 1.0, "rev-vdW-DF2": 1.0, "PBEsol": 1.0, "HSE06+D3(BJ)": 1.0}}, "notes_on_the_results": {"doubts": ["The search in r²SCAN+rVV10 ended with a site or path that DFT hadn't converged and that might change a barrier."]}, "run_times": ["r²SCAN+rVV10 relaxation of a clean slab (126 atoms): 133 s on 16 vCPUs (AMD EPYC).", "search for sites and paths on the learned potential PET-MAD-S v1.6.0 (127 atoms): 1,247 s on 16 vCPUs (AMD EPYC).", "r²SCAN+rVV10 single points that steer the search in the DFT code, 40 runs (127 atoms): 115 to 1,900 s each on 16 vCPUs (AMD EPYC, AMD EPYC 9755, Intel Xeon, Intel Xeon 6975P-C, Intel Xeon Platinum 8488C).", "search for sites and paths on the learned potential PET-MAD-S v1.6.0, corrected to the DFT points so far, 19 runs (127 atoms): 469 to 4,646 s each on 16 vCPUs (AMD EPYC, Intel Xeon).", "r²SCAN+rVV10 points that settle a minimum, and its search for lower states, in the DFT code, 4 runs (127 atoms): 474 to 1,024 s each on 16 vCPUs (AMD EPYC, AMD EPYC 9755, Intel Xeon).", "r²SCAN+rVV10 points that settle a saddle, and its search for lower states, in the DFT code, 17 runs (127 atoms): 427 to 8,012 s each on 16 vCPUs (AMD EPYC, AMD EPYC 9755, Intel Xeon).", "r²SCAN+rVV10 single point of a clean slab, with the search for lower states, in the DFT code (126 atoms): 94 s on 16 vCPUs (AMD EPYC).", "r²SCAN+rVV10 states of a free atom in the DFT code (1 atoms): 914 s on 8 vCPUs (Intel Xeon).", "r²SCAN+rVV10 single point of a clean slab, for its band edges, in the DFT code (126 atoms): 9 s on one H200.", "r²SCAN+rVV10 single points for the adatom's vibrations in the DFT code, 3 runs (127 atoms): 398 to 1,173 s each on 16 vCPUs (AMD EPYC, Intel Xeon).", "rev-vdW-DF2 relaxation of a clean slab, 2 runs (126 atoms): 51 to 111 s each on 16 vCPUs (AMD EPYC).", "rev-vdW-DF2 single point of a clean slab, with the search for lower states, in the DFT code (126 atoms): 117 s on 16 vCPUs (AMD EPYC).", "rev-vdW-DF2 states of a free atom in the DFT code (1 atoms): 149 s on 8 vCPUs (AMD EPYC).", "rev-vdW-DF2 points that settle a minimum, and its search for lower states, in the DFT code, 3 runs (127 atoms): 337 to 943 s each on 16 vCPUs (AMD EPYC, Intel Xeon).", "rev-vdW-DF2 points that settle a saddle, and its search for lower states, in the DFT code, 5 runs (127 atoms): 443 to 1,464 s each on 16 vCPUs (AMD EPYC, Intel Xeon).", "PBEsol relaxation of a clean slab, 2 runs (126 atoms): 35 to 86 s each on 16 vCPUs (AMD EPYC).", "PBEsol single point of a clean slab, with the search for lower states, in the DFT code (126 atoms): 106 s on 16 vCPUs (AMD EPYC).", "PBEsol states of a free atom in the DFT code (1 atoms): 95 s on 8 vCPUs (Intel Xeon).", "PBEsol points that settle a minimum, and its search for lower states, in the DFT code, 5 runs (127 atoms): 250 to 585 s each on 16 vCPUs (AMD EPYC, Intel Xeon, Intel Xeon 6975P-C).", "PBEsol points that settle a saddle, and its search for lower states, in the DFT code, 15 runs (127 atoms): 287 to 2,080 s each on 16 vCPUs (AMD EPYC, AMD EPYC 9755, Intel Xeon, Intel Xeon 6975P-C).", "PBEsol single points that steer the search in the DFT code, 23 runs (127 atoms): 42 to 849 s each on 16 vCPUs (AMD EPYC, AMD EPYC 9755, Intel Xeon, Intel Xeon 6975P-C).", "HSE06+D3(BJ) single point of a clean slab, with the search for lower states, in the DFT code (126 atoms): 33 s on one H200.", "HSE06+D3(BJ) states of a free atom in the DFT code (1 atoms): 145 s on 8 vCPUs (Intel Xeon).", "HSE06+D3(BJ) single point of a clean slab, for its band edges, in the DFT code (126 atoms): 13 s on one H100.", "HSE06+D3(BJ) single points, with the search for lower states, in the DFT code (127 atoms): 3,164 s on 32 vCPUs (AMD EPYC)."]}